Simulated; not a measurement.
{"formula": "Ba2MgBi2", "space_group": "Cmc2_1", "property": "point defect", "of": {"defect": "Al on Mg's site"}, "method": {"name": "HSE06 supercell at one k-point, with the atoms held where r²SCAN+rVV10 left them after a search in PBEsol, and corrected for its size", "program": "VASP 6.6.1, with our DFT code for the band gap and the permittivities, and pydefect 0.10.1 for the correction"}, "notes": ["Charges from +1 to −1 were calculated, in a supercell of 50 atoms whose images lie 12.9 Å apart. There, at one mean-value k-point, away from Γ, VASP relaxed eleven defect structures with PBEsol, and then, with r²SCAN+rVV10, the best at each charge that the defect held. A relaxation stops, often at its first step in the second functional, once it is predicted to gain under 4 meV more in the first or 8 meV in the second, and that gain is counted. One that runs out of steps may have up to 50 meV left. The size correction (after Kumagai and Oba) uses a static permittivity of 16.1 to 16.4 by axis.", "Only the nearest neighbours are listed, so longer bonds may be left out.", "A shallow level's depth isn't the hybrid's own, since the model takes its mass and permittivity from the study in r²SCAN.", "The remaining notes are on the crystal's structure and ground state.", "The ground state's two gaps alone don't show whether spin–orbit coupling has inverted the bands.", "Without spin–orbit coupling, the gap in r²SCAN+rVV10 of a compound of Pb, Bi or Po can be far wider than the real one, as it is in PbTe and Bi₂Te₃.", "With spin–orbit coupling a gap in r²SCAN+rVV10 is usually too narrow, unless the bands are inverted, so it needn't be nearer the real one than the gap without."], "caution": "Some of these results are doubtful; see the notes after them.", "values": {"host_band_gap_eV": 0.95, "stable_charges": [1, 0], "transition_levels": [{"charges": "+1/0", "above_valence_band_eV": 0.95, "below_conduction_band_eV": 0.0, "kind": "shallow donor"}]}, "structure": {"cell": {"a": 4.996, "b": 18.659, "c": 8.538}, "sites": [["Ba", "4a", 0, 0.0325, 0], ["Ba", "4a", 0, 0.205, 0.3254], ["Mg", "4a", 0, 0.4076, 0.148], ["Bi", "4a", 0, 0.1686, 0.7278], ["Bi", "4a", 0, 0.4372, 0.7929]], "relaxed_in": "r²SCAN+rVV10", "starting_structure": "a calculated one from the Open Quantum Materials Database"}, "ground_state": {"method": "r²SCAN+rVV10", "program": "our DFT code", "energy_above_hull_meV_per_atom": 0, "magnetic_order": "none"}, "notes_on_the_results": {"notes": ["VASP then ran HSE06 on three of the defect's structures and on the perfect cell, with the atoms held. Those are the states that were stable in r²SCAN or might become so, and the hybrid hasn't tested any other charge. The valence-band top is the perfect cell's highest level, moved by r²SCAN's step from its k-point to the true top, and the gap of 1.0 eV is HSE06's by our DFT code. These values leave out spin–orbit coupling, which narrows the ground state's gap by 0.42 eV.", "As the Fermi level rises through the gap, the defect's charge goes from +1 to 0. (+1/0) is shallow: no deeper state of its electron was found, and a hydrogen-like model with a calculated band mass of 0.16 free-electron masses binds it by under 0.01 eV. No negative state was found to be stable in the gap (though the crossing (+1/−1) lies only 0.17 eV inside the conduction band).", "Counting from the valence-band top, the study from r²SCAN+rVV10's energies, in the same gap, has (+1/0) shallow, under 0.01 eV from the conduction-band bottom by a hydrogen-like model.", "At a charge of +1, it has 4 Bi at 2.85 to 3.01 Å, where Mg had 4 Bi at 2.95 to 3.15 Å.", "Another form of this crystal is 3 meV per atom lower, so this one may be unstable to a distortion that this supercell can't hold."], "on_the_method": {"known_error": "Twenty donors' levels were 0.13 eV from measured ones on average, but the eight deeper than 0.1 eV were 0.3 off and the worst 1.2."}}, "run_times": {"this_property": ["Our DFT code, r²SCAN single point, 2 runs (10 atoms): 17 s (24 k-points) and 34 s (144 k-points) on 4 vCPUs (AMD EPYC).", "Our DFT code, r²SCAN single point with band energies (10 atoms, 60 k-points, bands at 102 k-points): 25 s on 16 vCPUs (AMD EPYC).", "Our DFT code, r²SCAN single point with band energies (10 atoms, 60 k-points, bands at 11 k-points): 23 s on 4 vCPUs (AMD EPYC).", "Our DFT code, HSE06 single point with band energies (10 atoms, 48 k-points, bands at 2 k-points): 2.0 min on 32 vCPUs (AMD EPYC).", "Our DFT code, r²SCAN single point with band energies (10 atoms, 48 k-points, bands at 4 k-points): 14 s on 4 vCPUs (Intel Xeon).", "Our DFT code, r²SCAN DFPT Γ-point phonons, permittivity and Born charges with their ground state (10 atoms, 60 k-points, 540-point k-mesh for the density and further k-points of its own for the field's response): 3.2 min on 16 vCPUs (AMD EPYC).", "pydefect, finite-size charge corrections, 12 runs: 2 to 4 s each on 4 vCPUs (AMD EPYC), summing to 35 s.", "Its runs, timed or not, include those on the perfect crystal, and the semilocal search for the defect's structures."]}}